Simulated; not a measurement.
{"material": "amorphous Hf₅₁Sc₄₉ oxide", "nominal_atomic_percent": {"Hf": 18.51, "O": 63.7, "Sc": 17.79}, "how_its_cells_were_made": "The learned potential PET-MAD-S 1.6 cooled 6 melts of about 101 atoms (starting temperature 3900 to 4400 K) at 86 to 97 K/ps, with its pressure corrected to DFT's, to 45% of their starting temperature, and then to 300 K in a few ps. VASP, in r²SCAN+rVV10 without spin, then relaxed each glass's atoms and volume at 0 K. Springs kept the hot anions from pairing. So fast a quench leaves more disorder than a real glass has, and the composition may really crystallise or unmix.", "cell": "Number 6 of 6. One cell's values scatter about the glass's.", "atoms_in_the_cell": {"Hf": 18, "O": 63, "Sc": 18}, "structure": {"method": "A learned potential's quench, last relaxed in r²SCAN+rVV10 by our DFT code.", "cubic_cell_side_angstrom": 10.715, "positions_angstrom": {"Hf": [[0.25, 6.82, 10.26], [6.54, 8.06, 4.7], [5.2, 2.89, 1.11], [3.26, 9.74, 5.43], [7.65, 3.89, 3.71], [1.72, 6.76, 5.27], [4.06, 2.2, 7.06], [5.97, 0.9, 4.17], [4.85, 0.09, 10.03], [0.24, 1.7, 3.42], [9.31, 6.44, 4.69], [0.03, 10.04, 0.54], [1.81, 2.6, 0.29], [3.76, 7.85, 8.07], [0.92, 1.63, 6.48], [4.57, 5.13, 5.92], [4.6, 6.1, 3.05], [10.41, 8.97, 7.15]], "O": [[2.39, 6.6, 9.08], [0.54, 3.94, 0.88], [10.7, 5.25, 8.91], [4.01, 4.42, 1.84], [5.88, 4.78, 4.13], [0.97, 8.83, 10.04], [10.47, 9.18, 5.14], [4.62, 1.91, 2.96], [4.53, 9.75, 1.07], [4.88, 6.92, 9.94], [3.68, 1.56, 0.41], [2.15, 8.32, 6.74], [2.18, 2.84, 7.58], [7.0, 3.14, 1.95], [7.54, 6.77, 8.75], [10.28, 8.28, 1.45], [6.29, 7.3, 2.71], [3.53, 9.4, 9.36], [2.66, 5.52, 6.6], [6.26, 9.68, 9.13], [7.83, 1.4, 7.87], [8.98, 10.55, 10.4], [7.32, 2.32, 4.91], [8.49, 9.48, 7.4], [3.96, 7.19, 1.56], [7.05, 9.98, 5.2], [10.18, 10.68, 2.57], [4.79, 7.02, 4.86], [6.34, 1.33, 0.21], [0.2, 0.09, 7.7], [5.33, 0.96, 6.06], [2.72, 0.61, 6.55], [4.78, 9.11, 6.68], [8.48, 8.19, 3.73], [1.85, 9.81, 1.61], [10.54, 6.67, 6.35], [0.36, 6.82, 3.79], [1.87, 0.1, 4.03], [5.14, 3.93, 7.49], [8.68, 2.62, 10.38], [1.76, 6.68, 0.81], [7.54, 8.31, 0.49], [5.16, 1.44, 8.59], [10.25, 2.65, 7.55], [0.59, 1.18, 10.37], [9.38, 2.68, 2.59], [7.64, 6.91, 5.81], [9.28, 6.02, 0.36], [9.94, 1.2, 5.13], [5.04, 6.48, 7.37], [5.76, 4.05, 10.27], [8.9, 4.51, 5.33], [8.66, 5.48, 2.9], [7.45, 0.33, 2.89], [1.95, 2.09, 2.28], [1.28, 2.83, 4.76], [4.57, 10.1, 3.9], [2.73, 4.02, 9.92], [2.46, 8.27, 4.18], [7.77, 4.19, 8.02], [2.97, 5.4, 4.11], [3.98, 3.22, 5.32], [9.87, 7.75, 8.71]], "Sc": [[6.05, 5.51, 8.77], [0.77, 8.9, 3.28], [1.78, 4.74, 8.25], [9.37, 4.12, 0.99], [9.66, 1.28, 8.99], [9.06, 5.86, 7.86], [6.56, 10.49, 7.24], [5.65, 8.08, 0.85], [3.3, 0.29, 2.45], [8.1, 1.27, 1.25], [2.95, 3.38, 3.68], [6.88, 2.66, 9.18], [2.72, 8.53, 0.37], [8.52, 2.86, 6.54], [8.02, 8.63, 9.28], [8.56, 7.3, 1.8], [3.36, 5.72, 0.1], [8.87, 10.24, 4.27]]}}, "density": {"method": "The volume that VASP's r²SCAN+rVV10 gave after the learned potential's quench.", "known_error": "It was 4% from the measured density (root mean square) in 45 oxide glasses and dense films.", "g_per_cm3": 6.79}, "thermal_conductivity": {"method": "Calculated by the harmonic theory of Allen and Feldman, in r²SCAN+rVV10 without spin, by our plane-wave PAW DFT code. That relaxed the cell's atoms again at its volume, to 0.003 eV/Å, and found its force constants by perturbation theory, at 500 eV and Γ. They were interpolated to 4×4×4 wavevectors, with the long-ranged forces of the Born charges. A mode's diffusivity sums its couplings to the others by the heat flux, and we gave that sum's delta function a Gaussian's standard deviation of 1.2 meV, which is four spacings of the lower half of the modes. The modes have Bose–Einstein statistics, and the structure is frozen at every temperature. Anharmonicity, the long free paths of sound waves, any electrons' heat and a film's interfaces are left out.", "known_error": "It usually reads low, and it failed its check on films. For about 55 bulk oxide glasses at room temperature, it gave a median 0.8 of the measured value, and 0.65 to 1.1 for eight in ten. About a quarter of those were measured as diffusivities, which we multiplied by our own heat capacities. For 19 oxide and nitride films the median was 0.8 too, but that range was 0.5 to 1.6, and it predicted the changes between one laboratory's films no better than assuming none. In–Zn and In–Ga–Zn oxides read 0.45 to 0.75, and no oxide of Hf or Zr could be checked. Other temperatures are nearly unchecked, and the cold values can be much lower still, as Si₃N₄'s was at 100 K.", "cautions": ["Some of these results are doubtful; see the notes after them."], "at_300_k_w_per_m_k": 0.87, "along_x_y_and_z_at_300_k_w_per_m_k": [0.907, 0.828, 0.874], "by_temperature_w_per_m_k": {"100 K": 0.403, "150 K": 0.58, "200 K": 0.712, "250 K": 0.805, "300 K": 0.87, "400 K": 0.949, "500 K": 0.993, "600 K": 1.02}, "notes_on_the_results": {"cautions": ["In this cell, the Bragg reflections are near or over our limit for a glass, so there may be some crystalline order."]}}, "dielectric_response": {"method": "Perturbation theory in r²SCAN+rVV10 by our DFT code, on a shifted 2×2×2 mesh, with the ions' part from the harmonic modes at Γ. One soft mode can dominate that part in a cell.", "known_error": "These weren't themselves checked against measurements. In 356 oxide cells both constants were a median 2% above those of a method in VASP, whose static constant erred by about 25% against measured oxides. That one was 1.6 to 1.8 times too high for five of nine films with much La or Zr, and only 0.4 to 0.6 of the four highest measured constants, those of Nb₂O₅, SrTa₂O₆, LaLuO₃ and a bismuth borate.", "electronic_dielectric_constant": 4.27, "static_dielectric_constant": 20.4, "mean_born_charges_e": {"Hf": 4.89, "O": -2.48, "Sc": 3.78}}, "run_times": ["r²SCAN+rVV10 relaxation, perturbation theory with a field and Allen–Feldman sums in our DFT code (99 atoms): 694 s on 16 vCPUs (AMD EPYC)."]}